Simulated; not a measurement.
{"formula": "Y2SiO4(CO3)", "space_group": "P-1", "property": "electronic permittivity and Born charges", "method": {"name": "HSE06 perturbation theory, with the ions held, on the structure from r²SCAN", "program": "dft", "known_error": "In our tests of HSE06 on 19 crystals without moments, the electronic permittivity was typically 2% from the measured one, and at worst 35% too low."}, "notes": ["The indices and the reflectance, at normal incidence, hold well below the gap and above the vibrations, and the polarisability is by Clausius and Mossotti's relation. A single permittivity is a mean over directions, and the single index and the reflectance follow from the mean electronic permittivity. The principal indices are listed lowest first, and the birefringence is their spread.", "Tensors have x along a and y in the plane of a and b, and a Born tensor is that of the atom at its site's listed position, with a row for each direction of the field. An element's sites are numbered in the structure's order.", "The structure's stability wasn't tested in HSE06.", "The remaining notes are on the crystal's structure and ground state.", "The gap in r²SCAN is typically 20 to 30% too narrow, by our tests."], "structure": {"cell": {"a": 6.464, "b": 6.579, "c": 6.654, "alpha": 95.62, "beta": 116.35, "gamma": 92.57}, "sites": [["Y", "2i", 0.2437, 0.3317, 0.3113], ["Y", "2i", 0.2489, 0.0858, 0.7983], ["Si", "2i", 0.2365, 0.842, 0.2587], ["C", "2i", 0.3054, 0.5891, 0.7666], ["O", "2i", 0.0204, 0.2483, 0.9377], ["O", "2i", 0.1567, 0.7159, 0.75], ["O", "2i", 0.1679, 0.0161, 0.4114], ["O", "2i", 0.2348, 0.4031, 0.6653], ["O", "2i", 0.3727, 0.6679, 0.4072], ["O", "2i", 0.3862, 0.9667, 0.1591], ["O", "2i", 0.4774, 0.3538, 0.122]], "relaxed_in": "r²SCAN", "starting_structure": "a measured one from the Crystallography Open Database"}, "values": {"electronic_permittivity": 3.18, "refractive_index": 1.78, "principal_refractive_indices": [1.731, 1.805, 1.813], "birefringence": 0.083, "reflectance_below_the_gap": 0.079, "electronic_polarisability_Å3_per_formula_unit": 12.6, "electronic_permittivity_tensor": [[3.24, -0.03, 0.09], [-0.03, 3.22, 0.1], [0.09, 0.1, 3.08]], "born_charges_e": [{"site": "Y1", "mean": 3.86, "tensor": [[3.88, 0.26, 0.04], [0.11, 3.76, 0.37], [0.14, 0.22, 3.93]]}, {"site": "Y2", "mean": 3.85, "tensor": [[3.92, -0.07, -0.03], [0.03, 3.85, -0.11], [-0.11, 0.1, 3.79]]}, {"site": "Si", "mean": 3.25, "tensor": [[3.39, 0.05, 0.09], [-0.17, 3.26, -0.22], [0.11, -0.14, 3.08]]}, {"site": "C", "mean": 2.54, "tensor": [[2.97, -0.67, 0.92], [-0.4, 3.15, 0.99], [0.86, 0.79, 1.49]]}, {"site": "O1", "mean": -2.07, "tensor": [[-2.2, 0.1, -0.35], [0.07, -1.47, -0.33], [-0.41, -0.31, -2.53]]}, {"site": "O2", "mean": -1.71, "tensor": [[-2.25, 0.82, -0.22], [0.69, -2.05, -0.09], [-0.2, -0.13, -0.84]]}, {"site": "O3", "mean": -2.11, "tensor": [[-2.03, 0.01, 0.19], [0.07, -2.1, -0.24], [0.26, -0.33, -2.19]]}, {"site": "O4", "mean": -1.83, "tensor": [[-1.1, -0.05, 0.06], [-0.06, -2.79, -0.65], [0.12, -0.51, -1.59]]}, {"site": "O5", "mean": -2.01, "tensor": [[-1.64, 0.14, -0.46], [0.15, -2.56, 0.34], [-0.46, 0.34, -1.84]]}, {"site": "O6", "mean": -2.06, "tensor": [[-2.57, -0.25, 0.29], [-0.11, -1.8, 0.34], [0.26, 0.33, -1.81]]}, {"site": "O7", "mean": -1.71, "tensor": [[-2.38, -0.34, -0.53], [-0.38, -1.25, -0.4], [-0.55, -0.35, -1.49]]}]}, "measured": ["Measured: refractive index 1.824 (iimoriite, at 589 nm, triclinic mineral)."], "ground_state": {"method": "r²SCAN", "program": "dft", "energy_above_hull_meV_per_atom": 0, "magnetic_order": "none"}, "run_times": {"this_property": ["HSE06 single point (22 atoms, 18 k-points): 11 s on 16 vCPUs (AMD EPYC).", "HSE06 DFPT permittivity and Born charges with their ground state (22 atoms, 18 k-points): 5.3 min on 16 vCPUs (AMD EPYC).", "Together these used 87 vCPU-minutes."]}}